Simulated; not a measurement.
{"formula": "RbAuCl2", "space_group": "R-3m", "property": "refractive index and optical absorption", "method": {"name": "r²SCAN+rVV10 by independent particles, moved to HSE06's gap, without excitons, local fields, phonons or spin–orbit coupling", "program": "dft", "known_error": "In our tests on 54 crystals with direct gaps over 1.2 eV, it missed the refractive index measured below the gap by 3% on average, while Abbe numbers were about a quarter too high, and absorption near the edge was often only half the measured."}, "notes": ["If p, d or f levels of Au form a band edge, spin–orbit coupling mixes them, which can brighten a weak or forbidden transition, though not one that parity forbids, and can shrink the spread between polarisations.", "The onsets rest on HSE06's gap, which is too narrow in such halides, and leave out excitons, which lower a real edge and so take back part of that error. In our tests on five, that gap lay from 1.5 eV under the measured edge of absorption to 0.3 above it.", "The remaining notes are on the crystal's structure and ground state.", "In our tests on compounds of Rh, Ir, Pd, Pt or Au with oxygen or a halogen, the gap in r²SCAN+rVV10 was typically 30 to 50% narrower than HSE06's, which may itself be too wide.", "With spin–orbit coupling a gap in r²SCAN+rVV10 is usually too narrow, so it needn't be nearer the real one than the gap without."], "caution": "Some of these results are doubtful; see the notes after them.", "structure": {"cell": {"a": 5.136, "c": 21.629}, "sites": [["Rb", "3a", 0, 0, 0], ["Au", "3b", 0, 0, 0.5], ["Cl", "6c", 0, 0, 0.3952]], "relaxed_in": "r²SCAN+rVV10", "starting_structure": "a calculated one from the Alexandria database"}, "values": {"refractive_index_at_long_wavelengths": 1.58, "electronic_permittivity": 2.49, "refractive_index_at_589_nm": 1.6, "refractive_index_at_589_nm_by_polarisation": {"across c": 1.54, "along c": 1.71}, "birefringence_at_long_wavelengths": 0.161, "birefringence_at_589_nm": 0.171, "abbe_number": 38, "onset_of_direct_absorption_at_1_per_μm_eV": 5.57, "onset_above_band_gap_eV": 0.58, "onset_of_direct_absorption_at_10_per_μm_eV": 6.12, "direct_absorption_at_589_nm_per_μm": 0, "efficiency_of_an_ideal_solar_cell_0.5_μm_thick_by_direct_absorption_percent": 0.0}, "ground_state": {"method": "r²SCAN+rVV10", "program": "dft", "energy_above_hull_meV_per_atom": 136, "magnetic_order": "none"}, "notes_on_the_results": {"notes": ["Every transition is moved up by 1.11 eV, which makes the least direct gap 5.36 eV, as in HSE06. The band gap in HSE06 is 4.99 eV, and without phonons nothing is absorbed between the two.", "The transition across r²SCAN+rVV10's least direct gap, at Γ, is forbidden or nearly so: its Kane energy 2|p|²/m is under 0.01 eV. The first transition at that point whose mean Kane energy is 1 eV or more lies 1.29 eV higher.", "Some polarisation reaches 1 per μm at 5.52 eV, and at 5.76 eV all of them do, a spread of 0.24 eV. By axis, it is first reached at 5.52 eV across c and 5.76 eV along c.", "Up to 12 eV, the mean ε₂, smoothed by 0.1 eV, has 5 peaks, of which the lowest in energy and the most prominent are 1.9 at 6.5 eV, 4.4 at 8.6 eV, 2.1 at 9.9 eV and 2.0 at 11.6 eV.", "Spin–orbit coupling, which is left out, narrows the least direct gap by 0.30 eV, and may move the onsets by as much."]}, "run_times": {"this_property": ["HSE06 single point (4 atoms, 32 k-points): 11 s on 16 vCPUs (Intel Xeon).", "r²SCAN+rVV10 single point with independent-particle optics (4 atoms, 108 k-points, 49 bands, k·p interpolation between the k-points): 27 s on 4 vCPUs (Intel Xeon).", "r²SCAN+rVV10 single point with independent-particle optics (4 atoms, 108 k-points, 1 k-point for the optics, 14 empty bands): 18 s on 4 vCPUs (Intel Xeon).", "Together these used 5.9 vCPU-minutes."]}}